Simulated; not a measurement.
{"formula": "DyNbO4", "space_group": "C2/c", "property": "orbital make-up of the electronic states", "method": {"name": "r²SCAN, with Löwdin's projections of the states", "program": "our DFT code", "known_error": "In our tests on 61 crystals, our DFT code and VASP agreed within 0.05 eV on a centre and 1 point on a share nine times in ten, but another choice of orbitals often changes a share by 10 to 60% of itself, and typically moves a centre by 0.1 eV, or by 0.3 for an early metal's d and 0.7 for a metal's p."}, "notes": ["Our DFT code projects the states on free atoms' orbitals, made orthogonal by Löwdin's method, and our own script averages over energy, so counts and shares are approximate.", "A shell's centre is the mean energy of the middle 80% of its filled states, over all its element's atoms, and its marks are the means around their 10% and 90% points. Its count includes its share of the bonds, so a formally empty shell has one too.", "What a shell has below the lowest energy that is counted, as in the 2s bands of N, O and F, is left out, so its count can be short.", "Energies are from the valence-band top, and states are counted down to −12 eV. A shell may have gaps between its marks, so its centre is a mean and needn't be a level. Weight in a distant band can pull a mark far out, and the centre too.", "The shares of the highest filled and the lowest empty state are means over any states that are degenerate with them. Those within 0.3 eV can differ, since a flatter band nearby can outweigh that state.", "The rest of the states lies in shells that aren't named, such as most elements' outer s, or in no orbital, as between the atoms. Most metals' empty p shells aren't projected on, so their neighbours' counts and shares take in part of that weight.", "The d shell of Dy is wide enough to take in part of the neighbours' states, so its weight in the filled states can be too high.", "The remaining notes are on the crystal's structure and ground state.", "Dy is calculated as trivalent, with its 4f electrons held in the core, so their moment and levels are left out. Its PAW file is pslibrary's, regenerated with an added f projector that was set by agreement with VASP.", "The gap in r²SCAN is usually too narrow, but the 4f levels that are left out, above all Pr's and Tb's, can really lie inside a wide gap, and make the real one narrower still."], "values": {"filled_shells": {"Dy 5d": {"electrons_per_atom": 1.1, "centre_eV": -2.91, "lower_mark_eV": -4.3, "upper_mark_eV": -1.1}, "Nb 4d": {"electrons_per_atom": 2.6, "centre_eV": -3.43, "lower_mark_eV": -4.4, "upper_mark_eV": -1.7}, "O 2p": {"electrons_per_atom": 4.8, "centre_eV": -2.12, "lower_mark_eV": -4.1, "upper_mark_eV": -0.5}}, "shares_within_0.3_eV_of_the_valence_band_top_percent": {"O 2p": 96, "Dy 5d": 1, "Nb 4d": 1, "the rest": 2}, "shares_within_0.3_eV_of_the_conduction_band_bottom_percent": {"Nb 4d": 70, "O 2p": 16, "Dy 5d": 9, "the rest": 4}, "shares_of_the_highest_filled_state_percent": {"O 2p": 98, "Dy 5d": 1, "the rest": 2}, "shares_of_the_lowest_empty_state_percent": {"Nb 4d": 73, "O 2p": 13, "Dy 5d": 12, "the rest": 2}}, "structure": {"cell": {"a": 7.08, "b": 10.964, "c": 5.09, "beta": 131.88}, "sites": [["Dy", "4e", 0, 0.1283, 0.25], ["Nb", "4e", 0, 0.6084, 0.25], ["O", "8f", 0.1606, 0.2893, 0.6616], ["O", "8f", 0.2475, 0.4676, 0.2017]], "relaxed_in": "r²SCAN", "starting_structure": "a calculated one from the Materials Project"}, "ground_state": {"method": "r²SCAN", "program": "our DFT code", "energy_above_hull_meV_per_atom": 0, "magnetic_order_without_4f_moments": "none"}, "run_times": {"this_property": ["Our DFT code, r²SCAN single point with density of states (12 atoms, 6×6×6 k-mesh, 12×12×12 k-mesh for the density of states): 33 s on 16 vCPUs (AMD EPYC)."]}}